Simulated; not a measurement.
{"formula": "Pt0.5Ni0.5Ge", "space_group": "Pnma", "property": "random alloy", "of": {"alloy": "Pt1-xNixGe", "x": 0.5}, "method": {"name": "r²SCAN on a special quasirandom cell of 64 atoms, at 0 K and without the entropy of mixing", "program": "The DFT code, and icet 4.0 for the arrangement", "known_error": "We have no test on such alloys, and in our tests on eight alloys of two metals, the mixing energy missed the measured or fitted one by 17 meV per atom on average, and by 48 in Cu–Au."}, "notes": ["Neither end member was found to have moments, and the cell was calculated without spin.", "The formation energy is relative to fcc Pt, ferromagnetic fcc Ni and diamond Ge."], "caution": "Some of these results are doubtful; see the notes after them.", "structure": {"cell": {"a": 5.51, "b": 3.602, "c": 6.02}, "sites": [[{"Pt": 0.5, "Ni": 0.5}, "4c", -0.0008, 0.25, 0.1939], ["Ge", "4c", 0.3118, 0.25, 0.9141]], "relaxed_in": "r²SCAN", "starting_structure": "one between the relaxed PtGe and NiGe, both begun in the structure of PtGe, which is a measured one from the Crystallography Open Database"}, "values": {"mixing_energy_meV_per_atom": 7.4, "interaction_parameter_eV_per_shared_site": 0.059, "formation_energy_eV_per_atom": -0.36, "density_g_per_cm3": 11.09, "volume_Å3_per_atom": 14.94, "volume_above_vegards_law_percent": 0.9}, "ground_state": {"method": "r²SCAN", "program": "dft", "energy_above_hull_meV_per_atom": 17}, "notes_on_the_results": {"notes": ["Among measured and predicted phases the hull is of NiPtGe2 (P2_1/m), and lies 10 meV per atom below the end members in this structure, from which the mixing energy is taken.", "The mixing energy takes the end members on the cell's own k-points, and would be 7.5 meV per atom with them on their usual meshes. In our tests on small cells of metals, the k-points left errors of up to 4 meV per atom in the mixing energy.", "The structure is the supercell's average, in PtGe's symmetry, and the atoms lie up to 0.18 Å from its sites. A learned potential took the relaxation's first steps, and DFT finished it.", "The crystal lies 17 meV per atom above another structure of this formula, one from OQMD in space group P2_1/m. That structure has a formation energy of −0.377 eV per atom and 14.9 Å³ per atom, and is listed with 8 atoms in its primitive cell. On its own mesh of k-points, that structure's gap is zero in r²SCAN."]}, "run_times": {"this_property": ["r²SCAN single point, 5 runs (8 atoms): from 9 s (72 k-points, spin-polarised) to 44 s (648 k-points) on 4 vCPUs, summing to 2.0 min.", "r²SCAN relaxation, 2 runs (8 atoms): 8 s (300 k-points, 5 steps) and 10 s (648 k-points, 4 steps) on 16 vCPUs (AMD EPYC).", "r²SCAN single point with band energies (8 atoms, 350 k-points, bands at 271 k-points): 10 s on 16 vCPUs (AMD EPYC).", "r²SCAN single point with density of states (8 atoms, 160 k-points, 1,280-point k-mesh for the density of states): 13 s on 4 vCPUs (AMD EPYC).", "r²SCAN+SOC single point with density of states (8 atoms, 160 k-points, 1,280-point k-mesh for the density of states): 25 s on 16 vCPUs (AMD EPYC).", "The learned potential PET-OMat, first guess at the structure, which DFT may not use (8 atoms): 11 s on 4 vCPUs (AMD EPYC).", "r²SCAN single point, 7 runs (8 atoms): from 8 s (320 k-points, light settings) to 65 s (960 k-points) on 4 vCPUs (AMD EPYC), summing to 2.9 min.", "r²SCAN single point (64 atoms, 120 k-points): 3.8 min on 16 vCPUs (AMD EPYC).", "r²SCAN relaxation, 3 runs: from 8 s (8 atoms, 350 k-points, 6 steps) to 4.2 min (64 atoms, 48 k-points, 4 steps) on 16 vCPUs (AMD EPYC), summing to 4.6 min.", "r²SCAN single point with band energies (8 atoms, 400 k-points, bands at 345 k-points): 6 s on 16 vCPUs (AMD EPYC).", "The learned potential PET-MAD, relaxations of the shaken end members, with the choice of their supercell (64 atoms): 46 s on 4 vCPUs (AMD EPYC).", "icet and the learned potential PET-MAD, search for a special quasirandom structure, and its relaxation to start DFT from (64 atoms): 51 s on 4 vCPUs (AMD EPYC).", "Together these used 3.0 vCPU-hours.", "Of these, the runs added for a random alloy's supercell (methods run: r²SCAN, a learned potential) used 2.8 vCPU-hours.", "A calculation may also rest on runs that weren't added for it.", "Its runs, timed or not, include those on its pure end members."]}}